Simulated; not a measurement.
{"formula": "PuZnAsO", "space_group": "R-3m", "property": "band gap", "method": {"name": "HSE06, without phonons or spin–orbit coupling", "program": "dft", "known_error": "We have no test on such magnets, and in our tests on four magnetic dioxides of actinides HSE06 missed the measured gap by 0.3 eV on average."}, "notes": ["The least direct gap is taken within one spin.", "HSE06 with spin–orbit coupling isn't set up here for magnets.", "Spin–orbit coupling, which is left out, splits a partly filled f shell, and may change this gap markedly.", "Coordinates of k are in the reciprocal axes of the conventional cell.", "The remaining notes are on the crystal's structure and ground state.", "A partly filled 5f shell has several states in r²SCAN, and a calculation can end in one that is up to 0.1 eV per atom above the lowest, with another gap and another ranking of the magnetic orders. In our tests, r²SCAN's volumes for metals with moments on plutonium ran from 6% too small to 10% too large.", "The ground state's moments on plutonium are the spins alone, without the orbital moments that spin–orbit coupling brings. The real moments on plutonium, and their order, may be quite different, and in many such metals they vanish.", "DFT can miss strong correlation in the 5f bands of plutonium, so the real states at the Fermi level may be quite different.", "r²SCAN can give a metal moments that are too large, or that the real one lacks, and can choose the wrong order."], "caution": "Some of these results are doubtful; see the notes after them.", "values": {"band_gap_eV": 0.82, "gap_type": "indirect", "valence_top_at": "zone-boundary point k = (0, 0, 1.5)", "conduction_bottom_at": "Γ", "least_direct_gap_eV": 0.91, "least_direct_gap_at": "Γ", "band_gap_with_spin_orbit_eV": null}, "structure": {"cell": {"a": 4.029, "c": 31.32}, "sites": [["Pu", "6c", 0, 0, 0.1203], ["Zn", "6c", 0, 0, 0.3042], ["As", "6c", 0, 0, 0.3878], ["O", "6c", 0, 0, 0.1938]], "relaxed_in": "r²SCAN", "starting_structure": "a calculated one from the Open Quantum Materials Database"}, "ground_state": {"method": "r²SCAN", "program": "dft", "energy_above_hull_meV_per_atom": 0, "band_gap_eV": 0.0, "band_gap_with_spin_orbit_eV": 0.0, "magnetic_order": "ferromagnetic", "kind_of_order_is_decided_in_this_method": false}, "notes_on_the_results": {"notes": ["Both edges belong to the majority spin.", "HSE06's state is the lower of two that were found with the d or f orbitals filled differently, by 4 meV per atom.", "The structure was relaxed as a metal's, since r²SCAN leaves it no gap.", "The remaining notes are on the crystal's structure and ground state.", "The magnetic order is undecided, since the lowest states are too close to rank with confidence.", "The ground state's bands, in r²SCAN, touch or overlap only slightly, and that functional can close a real gap.", "Spin–orbit coupling takes the ground state's density of states at the Fermi level from 0.10 to 0.62 per eV per atom. So large a change may come from a sharp peak, and is then unreliable."]}, "run_times": {"this_property": ["HSE06 single point with band energies, 3 runs (8 atoms, 120 k-points, spin-polarised): from 11 min (bands at 4 k-points) to 22 min (bands at 7 k-points) on 16 vCPUs, summing to 48 min.", "PBEsol+U single point, 2 runs (8 atoms, 30 k-points, spin-polarised): 22 s to 2.0 min each on 4 vCPUs (Intel Xeon).", "PBEsol+U search for the lowest filling of the orbitals (8 atoms, 30 k-points, spin-polarised, light settings): 4.6 min on 4 vCPUs (Intel Xeon).", "Together these used 13 vCPU-hours."]}}